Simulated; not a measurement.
{"formula": "K2PuBr5", "space_group": "Pnma", "property": "magnetic ground state among collinear orders", "method": {"name": "r²SCAN+U (U = 1 eV on Pu)", "program": "dft", "known_error": "Our tests don't give its error for the magnetic order of a compound of Np or Pu, and it can choose the wrong order, or give one to a crystal that really has none."}, "notes": ["The moments are spins alone, and a site's is that within a sphere whose radius is about 0.4 of its atom's shortest bond.", "The values with spin–orbit coupling rest on a further run, with no atom moved and the spins started along c. All the others leave it out. A small change in an actinide's spin doesn't show that the coupling matters little.", "The moments on plutonium are the spins alone, without the orbital moment, which opposes the spin and is usually as large or larger. The real moments on plutonium, and their order, may be quite different, or they may vanish. With five 5f electrons plutonium's real moment is about 1 μB at most, and with six it is zero, so a larger spin here doesn't mean a larger real moment.", "With spin–orbit coupling a gap in r²SCAN+U is usually too narrow, so it needn't be nearer the real one than the gap without."], "caution": "Some of these results are doubtful; see the notes after them.", "values": {"magnetic_order": "ferromagnetic", "kind_of_order_is_decided_in_this_method": false, "net_moment_μB_per_formula_unit": 5.0, "magnetisation_T": 0.22, "site_moments_μB": {"Pu": 4.83}, "with_spin_orbit": {"sizes_of_spin_moments_μB": {"Pu": 4.67}, "net_spin_moment_μB_per_formula_unit": 4.86}, "without_it_on_the_same_k_points": {"sizes_of_spin_moments_μB": {"Pu": 4.83}, "net_spin_moment_μB_per_formula_unit": 5.0}, "list_of_orders": [{"order": "parallel spins", "energy_meV_per_magnetic_atom": 0}, {"order": "spins opposed in none of the Pu–Pu pairs at 4.77 Å and half at 7.33 Å", "energy_meV_per_magnetic_atom": 0.1}, {"order": "spins opposed in none of the Pu–Pu pairs at 4.77 Å and all at 7.33 Å", "energy_meV_per_magnetic_atom": 0.2}, {"order": "spins opposed in half of the Pu–Pu pairs at 4.77 Å and none at 7.33 Å", "energy_meV_per_magnetic_atom": 0.3}, {"order": "spins opposed in all of the Pu–Pu pairs at 4.77 Å and none at 7.33 Å", "energy_meV_per_magnetic_atom": 0.7}]}, "structure": {"cell": {"a": 13.375, "b": 9.222, "c": 8.426}, "sites": [["K", "8d", 0.1707, 0.0053, 0.0578], ["Pu", "4c", 0.0034, 0.25, 0.5716], ["Br", "4c", 0.0071, 0.25, 0.927], ["Br", "4c", 0.1834, 0.25, 0.3759], ["Br", "4c", 0.293, 0.25, 0.8383], ["Br", "8d", 0.0776, 0.5424, 0.6696]], "relaxed_in": "r²SCAN+U (U = 1 eV on Pu)", "starting_structure": "a calculated one from the Alexandria database"}, "ground_state": {"method": "r²SCAN+U", "program": "dft", "energy_above_hull_meV_per_atom": 0}, "notes_on_the_results": {"notes": ["By their coarse meshes of k-points, the list's energies can be several meV off.", "The lowest orders that were compared lie within 1 meV per magnetic atom of each other, so in this method the crystal would order only below about 10 K, if at all, unless other pairs of spins couple more strongly.", "The magnetic order is undecided, since the lowest states are too close to rank with confidence. One of them has opposed spins and no net moment, and the values are for another.", "This is the lowest state found from nine collinear starts. The list's distances and energies, per Pu, are from rougher runs with fewer k-points, on the structure relaxed from parallel spins. In the rougher runs, an opposed order at +0.8 meV per Pu has a gap in r²SCAN+U that is 0.12 eV wider than parallel spins'. The list leaves out further states, from +0.4 up.", "The electrons with a U may settle in several states, and this is the lowest that a search found in this cell.", "The ground state's band edges weren't searched for again with spin–orbit coupling, so its gap with that may be too wide."]}}